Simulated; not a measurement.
{"formula": "Y2Rh3PdGe4", "space_group": "P-4m2", "property": "relaxed structure and formation energy", "method": {"name": "r²SCAN", "program": "dft", "known_error": "On alloys and other crystals with few anions or none in our tests, it missed measured formation enthalpies by 0.05 eV per atom and volumes by 1.5% on average. Its competing phases and elements may have used any of our builds. Put on one zero, their energies agreed within 0.13 meV per atom in nine of ten, but about one magnetic run in fifty ended in another state."}, "notes": ["A learned potential took the relaxation's first steps, and DFT finished it. No distortion of lower symmetry was looked for, except any that an order of spins or orbitals brings, so the crystal may be unstable against one.", "The hull is built from a list of measured and predicted phases of these elements, in the same method. Most of those were relaxed by a learned potential and then loosely by DFT, which in a few left the potential's cell as it was.", "In our tests the cohesive energies of 22 transition metals missed by 0.4 eV per atom on average, and a compound carries its elements' errors in proportion.", "The states at the Fermi level are averaged over about 0.1 eV.", "A label such as Rh1 counts that element's sites, in the structure's order.", "Our list of phases has no other structure of this formula, so none was compared."], "values": {"formation_energy_eV_per_atom": -0.873, "energy_above_hull_meV_per_atom": 52, "cohesive_energy_eV_per_atom": 5.29, "band_gap_eV": 0.0, "states_at_fermi_level_per_eV_per_atom": 0.47, "unenhanced_sommerfeld_coefficient_mJ_per_K2_per_mol_of_atoms": 1.12, "density_g_per_cm3": 8.3, "volume_Å3_per_atom": 17.68, "magnetic_order": "none", "dimensions_of_bonding": 3, "is_polar": false, "nearest_neighbours_Å": {"Rh–Ge": 2.39, "Pd–Ge": 2.51, "Y–Rh": 3.17}, "neighbours": {"Y": "6 Rh (4 at 3.17 and 2 at 3.35 Å), 8 Ge (4 at 3.20 and 4 at 3.22 Å) and 2 Pd at 3.35 Å", "Rh1": "4 Ge at 2.51 Å, 4 Pd at 2.95 Å and 4 Y at 3.35 Å", "Rh2": "5 Ge (1 at 2.39 and 4 at 2.45 Å) and 4 Y at 3.17 Å", "Pd": "4 Ge at 2.51 Å, 4 Rh at 2.95 Å and 4 Y at 3.35 Å", "Ge1 and Ge2": "4 Rh at 2.45 Å, 4 Ge at 2.95 Å and 4 Y at 3.22 Å", "Ge3": "3 Rh (1 at 2.39 and 2 at 2.51 Å), 2 Pd at 2.51 Å and 4 Y at 3.20 Å"}, "shortest_distances_of_other_pairs_Å": {"Rh–Rh": 3.92}, "lowest_mixture_of_other_formulas": [{"formula": "YRh2Ge2", "space_group": "I4/mmm", "share_of_atoms": 0.75, "formation_energy_eV_per_atom": -0.955, "structure_is_from": "the Materials Project"}, {"formula": "YPd2Ge2", "space_group": "I4/mmm", "share_of_atoms": 0.25, "formation_energy_eV_per_atom": -0.837, "structure_is_by_analogy": true}], "energy_above_that_mixture_meV_per_atom": 52}, "structure": {"cell": {"a": 4.174, "c": 10.151}, "sites": [["Y", "2g", 0, 0.5, 0.2586], ["Rh", "1a", 0, 0, 0], ["Rh", "2g", 0, 0.5, 0.6273], ["Pd", "1b", 0.5, 0.5, 0], ["Ge", "1c", 0.5, 0.5, 0.5], ["Ge", "1d", 0, 0, 0.5], ["Ge", "2g", 0, 0.5, 0.8629]], "relaxed_in": "r²SCAN", "before_relaxation": {"source": "a calculated one from the Alexandria database", "space_group": "P-4m2", "cell": {"a": 4.196, "c": 10.272}, "sites": [["Y", "2g", 0, 0.5, 0.2589], ["Rh", "1a", 0, 0, 0], ["Rh", "2g", 0, 0.5, 0.6283], ["Pd", "1b", 0.5, 0.5, 0], ["Ge", "1c", 0.5, 0.5, 0.5], ["Ge", "1d", 0, 0, 0.5], ["Ge", "2g", 0, 0.5, 0.863]]}}, "notes_on_the_results": {"notes": ["The formation energy is relative to hcp Y (ferromagnetic in r²SCAN, unlike the real metal; the moments lower that metal by about 40 meV per Y atom), fcc Rh, fcc Pd (ferromagnetic in r²SCAN, unlike the real metal; the moments lower that metal by about 10 meV per Pd atom) and diamond Ge.", "No lower state came from starting with parallel or opposed spins."]}, "run_times": {"relaxation_and_ground_state": ["The learned potential PET-MAD, first guess at the structure, which DFT may not use (10 atoms): 12 s on 4 vCPUs (AMD EPYC).", "r²SCAN single point, 8 runs (10 atoms): from 13 s (196 k-points, light settings) to 27 s (486 k-points) on 4 vCPUs (AMD EPYC), summing to 2.6 min.", "r²SCAN single point, 3 runs (20 atoms, spin-polarised, light settings): from 19 s (100 k-points) to 27 s (128 k-points) on 16 vCPUs (AMD EPYC), summing to 65 s.", "r²SCAN relaxation (10 atoms, 256 k-points, 5 steps): 12 s on 16 vCPUs (AMD EPYC).", "r²SCAN single point with band energies (10 atoms, 256 k-points, bands at 126 k-points): 12 s on 16 vCPUs (AMD EPYC).", "Together these used 35 vCPU-minutes."]}}